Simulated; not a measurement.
{"formula": "Ti3GeC2", "space_group": "P6_3/mmc", "property": "the optical frequencies, with the atoms that move in each", "method": {"name": "lattice dynamics at Γ, starting from the crystal as relaxed in LAK", "program": "VASP 6.6.1", "run_in": "LAK", "as_run": ["VASP calculated the vibrations at Γ from displacements in LAK, for the relaxed crystal."], "in_general": "The harmonic frequencies at the zone centre of the primitive cell are calculated in the ground state's own method and magnetic order, for a metal or an insulator. They leave out the longitudinal shift, anharmonicity and the rest of the zone, so they can't show that a crystal is stable. Against 15 or more crystals' measurements, r²SCAN's and HSE06's highest frequency was typically 2 or 3% off, more if soft. Our DFT code gives the force constants, or VASP the forces on displaced atoms, from which our own scripts take them. The scripts impose the crystal's symmetry and the acoustic sum rule, and find the modes."}, "notes": ["VASP calculated the vibrations at Γ from displacements in LAK, for the relaxed crystal."], "values": {"lowest_optical_vibration_at_Γ_in_cm⁻¹": 86, "highest_vibration_at_Γ_without_the_longitudinal_shift_in_cm⁻¹": 672}, "structure": {"cell": {"a": 3.11, "c": 17.933}, "sites": [["Ti", "2a", 0, 0, 0], ["Ti", "4f", "1/3", "2/3", 0.1326], ["Ge", "2b", 0, 0, 0.25], ["C", "4f", "1/3", "2/3", 0.5718]], "relaxed_in": "LAK", "starting_structure": "a calculated one from the Materials Project"}, "notes_on_the_results": {"notes": ["Optical vibrations at Γ in cm⁻¹, each with the element that has the largest share of its kinetic energy: 86 (×2, 86% Ti), 92 (×2, 88% Ge), 128 (×2, 69% Ge), 133 (87% Ti), 157 (75% Ge), 185 (×2, 93% Ti), 187 (×2, 82% Ti), 241 (66% Ge), 272 (×2, 99% Ti), 274 (×2, 100% Ti), 279 (94% Ti), 298 (72% Ti), 397 (97% Ti), 406 (92% Ti), 555 (83% C), 562 (83% C), 615 (×2, 93% C), 615 (×2, 86% C), 616 (×2, 86% C), 617 (×2, 93% C), 661 (95% C), 672 (94% C).", "Each element's frequency in cm⁻¹, if one of its atoms moved in every primitive cell, all in step, with the other atoms held, as a root mean square over sites and directions: Ti 278, Ge 149 and C 585. That leaves out the forces between an atom and its own copies, the nearest 3.1 Å away, so an atom that moved alone could be far faster. The root mean square of all the frequencies at Γ, with the three acoustic ones as zero, is 396 cm⁻¹."]}, "run_times": {"this_calculation": ["VASP, LAK forces in one displaced cell for Γ phonons, 10 runs (12 atoms, 768 k-points): 6.0 to 15 min each on 16 vCPUs, summing to 1.9 h."]}}